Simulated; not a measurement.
{"formula": "CaSO4", "space_group": "Cmcm", "property": "point defect", "of": {"defect": "Mg on Ca's site"}, "method": {"name": "HSE06 supercell at one k-point, with the atoms held where r²SCAN left them after a search in PBEsol, and corrected for its size", "program": "VASP 6.6.1, with our DFT code for the band gap and the permittivities, and pydefect 0.10.1 for the correction", "known_error": "This sort of defect wasn't checked systematically, but donors' levels deeper than 0.1 eV were 0.3 eV from measured ones on average, and anion vacancies' 0.5 eV; it binds localised holes less deeply than our study in r²SCAN, by up to 2 eV in the widest gaps."}, "notes": ["Charges from +2 to −2 were calculated, in a supercell of 72 atoms whose images lie 9.9 Å apart. There, at one mean-value k-point, away from Γ, VASP relaxed 15 defect structures with PBEsol, and then, with r²SCAN, the best at each charge that the defect held. A relaxation stops, often at its first step in the second functional, once it is predicted to gain under 4 meV more in the first or 8 meV in the second, and that gain is counted. One that runs out of steps may have up to 50 meV left. The size correction (after Kumagai and Oba) uses a static permittivity of 5.8 to 7.3 by axis.", "The remaining notes are on the crystal's structure and ground state.", "The gap in r²SCAN is typically 20 to 30% too narrow, by our tests."], "caution": "Some of these results are doubtful; see the notes after them.", "structure": {"cell": {"a": 7.005, "b": 6.203, "c": 7.011}, "sites": [["Ca", "4c", 0, 0.1495, 0.25], ["S", "4c", 0, 0.6531, 0.25], ["O", "8f", 0, 0.2036, 0.5813], ["O", "8g", 0.1702, 0.512, 0.25]], "relaxed_in": "r²SCAN", "starting_structure": "a measured one from the Crystallography Open Database"}, "values": {"stable_charges": null, "transition_levels": null}, "ground_state": {"method": "r²SCAN", "program": "our DFT code", "energy_above_hull_meV_per_atom": 0, "magnetic_order": "none"}, "notes_on_the_results": {"notes": ["VASP then ran HSE06 on four of the defect's structures and on the perfect cell, with the atoms held. Those are the states that were stable in r²SCAN or might become so, and the hybrid hasn't tested any other charge. The valence-band top is the perfect cell's highest level, moved by r²SCAN's step from its k-point to the true top, and the gap of 8.1 eV is HSE06's by our DFT code.", "Its levels in HSE06 aren't settled, since the study in r²SCAN, with self-interaction taken out, traps a hole on it, and the hybrid binds it less than that study does, and by under 0.6 eV if at all, on a structure from that study.", "Counting from the valence-band top, the study from r²SCAN's energies, in the same gap, has (+1/0) at 1.04 eV; (0/−2) at 6.28 eV. That study's energy at a charge of +1 isn't plain r²SCAN's, whose self-interaction tends to spread a carrier. The trapped hole's energy is taken from its orbital, as calculated in the same structure without that carrier.", "These further numbers aren't settled. By HSE06's own states, at +1, 0, −1 and −2, (+1/0) lies 0.01 eV above the valence-band top, and (0/−2) lies 1.65 eV below the conduction-band bottom.", "An electron that might trap itself beside it wasn't sought. Places off the site weren't searched at a charge of 0, and so small an ion may lie lower at one."]}, "run_times": {"this_property": ["Our DFT code, r²SCAN single point (12 atoms, 72 k-points): 7 s on 4 vCPUs (AMD EPYC).", "Our DFT code, HSE06 single point (12 atoms, 32 k-points): 12 s on 16 vCPUs (AMD EPYC).", "Our DFT code, r²SCAN single point with band energies (12 atoms, 108 k-points, bands at 4 k-points): 8 s on 4 vCPUs (AMD EPYC).", "Our DFT code, r²SCAN DFPT Γ-point phonons, permittivity and Born charges with their ground state (12 atoms, 72 k-points, further k-points of its own for the field's response): 16 s on 16 vCPUs (AMD EPYC).", "pydefect, finite-size charge corrections, 26 runs: 2 to 5 s each on 4 vCPUs, summing to 69 s.", "Its runs, timed or not, include those on the perfect crystal, and the semilocal search for the defect's structures."]}}